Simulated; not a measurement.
{"material": "amorphous Hf₀.₈Er₀.₂O₁.₉ on GaN", "family": "amorphous insulators on GaN and silicon carbide", "design": {"channel": "GaN", "host": "Hf", "guest": "Er", "share": 0.2, "nitrogen": 0}, "what": "one periodic stack of amorphous Hf₀.₈Er₀.₂O₁.₉ and GaN(0001), with two interfaces", "formula": "Er8Ga120Hf32H18N120O85", "method": "Quenched from the melt with the learned potential PET-MAD, and partly relaxed in r²SCAN (our DFT code) with the channel's inner planes held. The barriers use this stack's line-up, HSE06 edges for the channel, and dielectric-dependent PBE0 edges for the vibrating glass. The channel is two mirrored halves, whose backs are capped with hydrogen and face each other across a gap.", "check_against_measurements": {"summary": "Barriers for holes were compared with 18 photoemission values from three groups, mostly of simple oxides on GaN. A change of insulator within one group's values was 0.63 eV off, against 1.03 eV for predicting no change, but among the metal oxides alone it was hardly better than predicting no change. Barriers for electrons failed the same check (1.6 eV off, no better than no change), and oxynitrides, the interface's own dipole and the other properties are unchecked.", "properties": {"barrier for holes": {"bar": "missed, with an error in a change of 0.63 eV, where 0.5 was allowed and predicting no change gives 1.03", "least_change_taken_as_resolved": "0.65 eV"}}, "failed": {"barrier for electrons": "an error in a change of 1.63 eV, against a bar of 0.50 and 1.60 for predicting no change"}}, "known_limit": "Against 12 measured cases on GaN and SiC, ten of this method's conduction edges were within about 0.8 eV, as often high as low. MgO's was about 3 eV too low, and that of an oxide of Al and Ti 1.5 eV too high. So a change in the barrier for electrons between insulators was no better than predicting none. Where our DFT code holds a lanthanide's 4f shell in the core, it uses pslibrary's PAW files with an added f projector. That projector was set by agreement with VASP, so a repeat in VASP isn't wholly independent.", "caveats": ["The learned potential treated Er as Y. DFT has Er with its 4f shell in the core, so the edges leave out any 4f levels.", "By our own rule, a cell is partly crystallised if its cations' strongest Bragg peak is over half a perfect crystal's. Glassy ones have 0.15 to 0.4 of it, and some lie between.", "The hybrid's gaps of these glasses can miss those of real films by about 2 eV either way. Silica's is 9.9 eV against a measured 8.9 (Afanas'ev and Stesmans, 2000), and MgO's barriers on GaN are 2.3 eV for holes and 0.1 for electrons, against a measured 1.2 and 2.8 (Supardan and colleagues, 2019)."], "against_photoemission": "This very pair wasn't compared. In the check's HfO₂ on GaN, the barrier for holes is 0.31 eV above the median of 2 series of measurements (whose values span 1.3 eV). This design may miss by another amount.", "quench_ps": 13.8, "partly_crystallised": false, "strongest_bragg_peak_of_the_cations": 0.225, "barriers_ev": {"electrons": 1.565, "holes": 1.514}, "r2scan_gap_at_one_k_point_ev": 2.374, "largest_force_left_ev_angstrom": 0.12, "structure_from_learned_potential": {"lattice_angstrom": [[9.567, 5.524, 0.0], [-9.567, 5.524, 0.0], [0.0, 0.0, 47.152]], "sites_fractional": [["Ga", 0.0067, 0.5068, 0.5943], ["Ga", 0.1687, 0.8399, 0.5953], ["Ga", 0.0027, 0.001, 0.595], ["Ga", 0.1688, 0.3361, 0.5953], ["Ga", 0.339, 0.6722, 0.5949], ["Ga", 0.3409, 0.1722, 0.598], ["Ga", 0.5028, 0.5035, 0.594], ["Ga", 0.6724, 0.8407, 0.5964], ["Ga", 0.4998, 0.0007, 0.5962], ["Ga", 0.6709, 0.333, 0.5919], ["Ga", 0.8328, 0.6653, 0.5951], ["Ga", 0.8377, 0.17, 0.5945], ["N", 0.1728, 0.6743, 0.5821], ["N", 0.3361, 0.0049, 0.5819], ["N", 0.1716, 0.1685, 0.583], ["N", 0.3358, 0.5037, 0.581], ["N", 0.5052, 0.8375, 0.5816], ["N", 0.5038, 0.3366, 0.5812], ["N", 0.6693, 0.6725, 0.5822], ["N", 0.838, 0.0043, 0.5814], ["N", 0.6678, 0.1632, 0.5811], ["N", 0.8374, 0.5028, 0.5805], ["N", 0.9996, 0.8334, 0.5812], ["N", 0.0029, 0.337, 0.5811], ["Ga", 0.1679, 0.6681, 0.5402], ["Ga", 0.334, 0.0011, 0.5406], ["Ga", 0.1679, 0.1669, 0.5409], ["Ga", 0.3335, 0.5006, 0.54], ["Ga", 0.501, 0.8341, 0.5404], ["Ga", 0.4994, 0.3331, 0.5399], ["Ga", 0.6672, 0.6679, 0.5404], ["Ga", 0.8337, 0.0002, 0.5401], ["Ga", 0.6664, 0.165, 0.5398], ["Ga", 0.8342, 0.501, 0.5395], ["Ga", 1.0, 0.8333, 0.5401], ["Ga", 0.0005, 0.3337, 0.5399], ["N", 0.0, 0.5, 0.5264], ["N", 0.1667, 0.8333, 0.5264], ["N", 0.0, 0.0, 0.5264], ["N", 0.1667, 0.3333, 0.5264], ["N", 0.3333, 0.6667, 0.5264], ["N", 0.3333, 0.1667, 0.5264], ["N", 0.5, 0.5, 0.5264], ["N", 0.6667, 0.8333, 0.5264], ["N", 0.5, 0.0, 0.5264], ["N", 0.6667, 0.3333, 0.5264], ["N", 0.8333, 0.6667, 0.5264], ["N", 0.8333, 0.1667, 0.5264], ["Ga", 0.0, 0.5, 0.4849], ["Ga", 0.1667, 0.8333, 0.4849], ["Ga", 0.0, 0.0, 0.4849], ["Ga", 0.1667, 0.3333, 0.4849], ["Ga", 0.3333, 0.6667, 0.4849], ["Ga", 0.3333, 0.1667, 0.4849], ["Ga", 0.5, 0.5, 0.4849], ["Ga", 0.6667, 0.8333, 0.4849], ["Ga", 0.5, 0.0, 0.4849], ["Ga", 0.6667, 0.3333, 0.4849], ["Ga", 0.8333, 0.6667, 0.4849], ["Ga", 0.8333, 0.1667, 0.4849], ["N", 0.1667, 0.6667, 0.4713], ["N", 0.3333, 1.0, 0.4713], ["N", 0.1667, 0.1667, 0.4713], ["N", 0.3333, 0.5, 0.4713], ["N", 0.5, 0.8333, 0.4713], ["N", 0.5, 0.3333, 0.4713], ["N", 0.6667, 0.6667, 0.4713], ["N", 0.8333, 1.0, 0.4713], ["N", 0.6667, 0.1667, 0.4713], ["N", 0.8333, 0.5, 0.4713], ["N", 0.0, 0.8333, 0.4713], ["N", 1.0, 0.3333, 0.4713], ["Ga", 0.1667, 0.6667, 0.4298], ["Ga", 0.3333, 1.0, 0.4298], ["Ga", 0.1667, 0.1667, 0.4298], ["Ga", 0.3333, 0.5, 0.4298], ["Ga", 0.5, 0.8333, 0.4298], ["Ga", 0.5, 0.3333, 0.4298], ["Ga", 0.6667, 0.6667, 0.4298], ["Ga", 0.8333, 1.0, 0.4298], ["Ga", 0.6667, 0.1667, 0.4298], ["Ga", 0.8333, 0.5, 0.4298], ["Ga", 0.0, 0.8333, 0.4298], ["Ga", 1.0, 0.3333, 0.4298], ["N", 0.0, 0.5, 0.4162], ["N", 0.1667, 0.8333, 0.4162], ["N", 0.0, 0.0, 0.4162], ["N", 0.1667, 0.3333, 0.4162], ["N", 0.3333, 0.6667, 0.4162], ["N", 0.3333, 0.1667, 0.4162], ["N", 0.5, 0.5, 0.4162], ["N", 0.6667, 0.8333, 0.4162], ["N", 0.5, 0.0, 0.4162], ["N", 0.6667, 0.3333, 0.4162], ["N", 0.8333, 0.6667, 0.4162], ["N", 0.8333, 0.1667, 0.4162], ["Ga", 0.0, 0.5, 0.3747], ["Ga", 0.1667, 0.8333, 0.3747], ["Ga", 0.0, 0.0, 0.3747], ["Ga", 0.1667, 0.3333, 0.3747], ["Ga", 0.3333, 0.6667, 0.3747], ["Ga", 0.3333, 0.1667, 0.3747], ["Ga", 0.5, 0.5, 0.3747], ["Ga", 0.6667, 0.8333, 0.3747], ["Ga", 0.5, 0.0, 0.3747], ["Ga", 0.6667, 0.3333, 0.3747], ["Ga", 0.8333, 0.6667, 0.3747], ["Ga", 0.8333, 0.1667, 0.3747], ["N", 0.1667, 0.6667, 0.3611], ["N", 0.3333, 1.0, 0.3611], ["N", 0.1667, 0.1667, 0.3611], ["N", 0.3333, 0.5, 0.3611], ["N", 0.5, 0.8333, 0.3611], ["N", 0.5, 0.3333, 0.3611], ["N", 0.6667, 0.6667, 0.3611], ["N", 0.8333, 1.0, 0.3611], ["N", 0.6667, 0.1667, 0.3611], ["N", 0.8333, 0.5, 0.3611], ["N", 0.0, 0.8333, 0.3611], ["N", 1.0, 0.3333, 0.3611], ["H", 0.3333, 1.0, 0.3395], ["H", 0.1667, 0.1667, 0.3395], ["H", 0.3333, 0.5, 0.3395], ["H", 0.5, 0.8333, 0.3395], ["H", 0.6667, 0.6667, 0.3395], ["H", 0.6667, 0.1667, 0.3395], ["H", 0.8333, 0.5, 0.3395], ["H", 0.0, 0.8333, 0.3395], ["H", 1.0, 0.3333, 0.3395], ["Ga", 0.9941, 0.4979, 0.999], ["Ga", 0.1618, 0.8295, 0.0011], ["Ga", 0.996, 0.9958, 0.0012], ["Ga", 0.1622, 0.3293, 0.9998], ["Ga", 0.328, 0.6618, 0.9997], ["Ga", 0.3293, 0.1642, 0.0022], ["Ga", 0.496, 0.4985, 0.0003], ["Ga", 0.6622, 0.8337, 0.0002], ["Ga", 0.4966, 0.9982, 0.0014], ["Ga", 0.6624, 0.3318, 0.9994], ["Ga", 0.8269, 0.6659, 0.9995], ["Ga", 0.825, 0.1628, 0.9997], ["N", 0.1607, 0.6618, 0.0135], ["N", 0.3293, 0.9964, 0.0145], ["N", 0.1622, 0.1648, 0.0143], ["N", 0.3282, 0.495, 0.0137], ["N", 0.4937, 0.8292, 0.0136], ["N", 0.4979, 0.3329, 0.0137], ["N", 0.6618, 0.6666, 0.0136], ["N", 0.8285, 0.9991, 0.0138], ["N", 0.6627, 0.1656, 0.0139], ["N", 0.8299, 0.5002, 0.0129], ["N", 0.9948, 0.8291, 0.014], ["N", 0.9942, 0.3305, 0.0125], ["Ga", 0.1659, 0.6657, 0.0548], ["Ga", 0.3329, 0.9993, 0.0555], ["Ga", 0.1661, 0.1668, 0.0554], ["Ga", 0.3328, 0.4993, 0.0549], ["Ga", 0.4991, 0.8324, 0.055], ["Ga", 0.5005, 0.3338, 0.055], ["Ga", 0.6664, 0.6668, 0.0549], ["Ga", 0.8325, 0.0, 0.0551], ["Ga", 0.6666, 0.1669, 0.0551], ["Ga", 0.8333, 0.5003, 0.0545], ["Ga", 0.9992, 0.8325, 0.0552], ["Ga", 0.9994, 0.3332, 0.0545], ["N", 0.0, 0.5, 0.0687], ["N", 0.1667, 0.8333, 0.0687], ["N", 0.0, 0.0, 0.0687], ["N", 0.1667, 0.3333, 0.0687], ["N", 0.3333, 0.6667, 0.0687], ["N", 0.3333, 0.1667, 0.0687], ["N", 0.5, 0.5, 0.0687], ["N", 0.6667, 0.8333, 0.0687], ["N", 0.5, 0.0, 0.0687], ["N", 0.6667, 0.3333, 0.0687], ["N", 0.8333, 0.6667, 0.0687], ["N", 0.8333, 0.1667, 0.0687], ["Ga", 0.0, 0.5, 0.1102], ["Ga", 0.1667, 0.8333, 0.1102], ["Ga", 0.0, 0.0, 0.1102], ["Ga", 0.1667, 0.3333, 0.1102], ["Ga", 0.3333, 0.6667, 0.1102], ["Ga", 0.3333, 0.1667, 0.1102], ["Ga", 0.5, 0.5, 0.1102], ["Ga", 0.6667, 0.8333, 0.1102], ["Ga", 0.5, 0.0, 0.1102], ["Ga", 0.6667, 0.3333, 0.1102], ["Ga", 0.8333, 0.6667, 0.1102], ["Ga", 0.8333, 0.1667, 0.1102], ["N", 0.1667, 0.6667, 0.1237], ["N", 0.3333, 1.0, 0.1237], ["N", 0.1667, 0.1667, 0.1237], ["N", 0.3333, 0.5, 0.1237], ["N", 0.5, 0.8333, 0.1237], ["N", 0.5, 0.3333, 0.1237], ["N", 0.6667, 0.6667, 0.1237], ["N", 0.8333, 1.0, 0.1237], ["N", 0.6667, 0.1667, 0.1237], ["N", 0.8333, 0.5, 0.1237], ["N", 0.0, 0.8333, 0.1237], ["N", 1.0, 0.3333, 0.1237], ["Ga", 0.1667, 0.6667, 0.1652], ["Ga", 0.3333, 1.0, 0.1652], ["Ga", 0.1667, 0.1667, 0.1652], ["Ga", 0.3333, 0.5, 0.1652], ["Ga", 0.5, 0.8333, 0.1652], ["Ga", 0.5, 0.3333, 0.1652], ["Ga", 0.6667, 0.6667, 0.1652], ["Ga", 0.8333, 1.0, 0.1652], ["Ga", 0.6667, 0.1667, 0.1652], ["Ga", 0.8333, 0.5, 0.1652], ["Ga", 0.0, 0.8333, 0.1652], ["Ga", 1.0, 0.3333, 0.1652], ["N", 0.0, 0.5, 0.1788], ["N", 0.1667, 0.8333, 0.1788], ["N", 0.0, 0.0, 0.1788], ["N", 0.1667, 0.3333, 0.1788], ["N", 0.3333, 0.6667, 0.1788], ["N", 0.3333, 0.1667, 0.1788], ["N", 0.5, 0.5, 0.1788], ["N", 0.6667, 0.8333, 0.1788], ["N", 0.5, 0.0, 0.1788], ["N", 0.6667, 0.3333, 0.1788], ["N", 0.8333, 0.6667, 0.1788], ["N", 0.8333, 0.1667, 0.1788], ["Ga", 0.0, 0.5, 0.2203], ["Ga", 0.1667, 0.8333, 0.2203], ["Ga", 0.0, 0.0, 0.2203], ["Ga", 0.1667, 0.3333, 0.2203], ["Ga", 0.3333, 0.6667, 0.2203], ["Ga", 0.3333, 0.1667, 0.2203], ["Ga", 0.5, 0.5, 0.2203], ["Ga", 0.6667, 0.8333, 0.2203], ["Ga", 0.5, 0.0, 0.2203], ["Ga", 0.6667, 0.3333, 0.2203], ["Ga", 0.8333, 0.6667, 0.2203], ["Ga", 0.8333, 0.1667, 0.2203], ["N", 0.1667, 0.6667, 0.2339], ["N", 0.3333, 1.0, 0.2339], ["N", 0.1667, 0.1667, 0.2339], ["N", 0.3333, 0.5, 0.2339], ["N", 0.5, 0.8333, 0.2339], ["N", 0.5, 0.3333, 0.2339], ["N", 0.6667, 0.6667, 0.2339], ["N", 0.8333, 1.0, 0.2339], ["N", 0.6667, 0.1667, 0.2339], ["N", 0.8333, 0.5, 0.2339], ["N", 0.0, 0.8333, 0.2339], ["N", 1.0, 0.3333, 0.2339], ["H", 0.3333, 1.0, 0.2555], ["H", 0.1667, 0.1667, 0.2555], ["H", 0.3333, 0.5, 0.2555], ["H", 0.5, 0.8333, 0.2555], ["H", 0.6667, 0.6667, 0.2555], ["H", 0.6667, 0.1667, 0.2555], ["H", 0.8333, 0.5, 0.2555], ["H", 0.0, 0.8333, 0.2555], ["H", 1.0, 0.3333, 0.2555], ["O", 0.5087, 0.3103, 0.7502], ["O", 0.6879, 0.3203, 0.6306], ["O", 0.0848, 0.8949, 0.809], ["O", 0.5407, 0.4983, 0.9061], ["O", 0.8316, 0.6591, 0.6342], ["Hf", 0.0658, 0.722, 0.8295], ["O", 0.1569, 0.4227, 0.7906], ["O", 0.265, 0.4511, 0.9061], ["O", 0.8853, 0.298, 0.6927], ["Hf", 0.9638, 0.3245, 0.8187], ["Hf", 0.9723, 0.1295, 0.9389], ["Hf", 0.4151, 0.2814, 0.8342], ["O", 0.8854, 0.2262, 0.8566], ["O", 0.3492, 0.677, 0.7376], ["Hf", 0.7816, 0.6989, 0.7568], ["O", 0.1563, 0.3955, 0.8473], ["Hf", 0.6574, 0.3418, 0.7796], ["Er", 0.3233, 0.0033, 0.6642], ["Hf", 0.9622, 0.9825, 0.8181], ["O", 0.9761, 0.9783, 0.6343], ["O", 0.785, 0.887, 0.839], ["Hf", 0.1593, 0.4962, 0.9364], ["O", 0.4998, 0.5045, 0.9608], ["O", 0.0525, 0.073, 0.8577], ["O", 0.2765, 0.3767, 0.7377], ["O", 0.9813, 0.1561, 0.8006], ["O", 0.8608, 0.5765, 0.7427], ["Hf", 0.7325, 0.5522, 0.878], ["O", 0.0528, 0.5339, 0.8268], ["Hf", 0.8271, 0.4134, 0.7175], ["O", 0.6008, 0.9544, 0.8683], ["O", 0.037, 0.5115, 0.7243], ["O", 0.7216, 0.2645, 0.745], ["O", 0.4894, 0.6778, 0.6819], ["O", 0.769, 0.4475, 0.6805], ["Hf", 0.0401, 0.0274, 0.716], ["O", 0.4986, 0.2113, 0.8033], ["O", 0.8115, 0.1534, 0.9589], ["O", 0.2083, 0.8247, 0.7566], ["O", 0.147, 0.3163, 0.9595], ["O", 0.0797, 0.7802, 0.6891], ["O", 0.2482, 0.1956, 0.8043], ["Hf", 0.2998, 0.7715, 0.8856], ["O", 0.611, 0.6571, 0.7378], ["Hf", 0.3409, 0.5042, 0.6538], ["Er", 0.9868, 0.7124, 0.93], ["Hf", 0.3715, 0.7909, 0.7701], ["O", 0.2136, 0.115, 0.7501], ["O", 0.1536, 0.8646, 0.6341], ["O", 0.007, 0.5086, 0.6333], ["O", 0.1875, 0.8192, 0.8612], ["O", 0.3538, 0.6572, 0.861], ["Hf", 0.6463, 0.6688, 0.9375], ["O", 0.3669, 0.6781, 0.6344], ["O", 0.6068, 0.3682, 0.8566], ["O", 0.6898, 0.9973, 0.6856], ["Hf", 0.8561, 0.3585, 0.6522], ["Hf", 0.0712, 0.3381, 0.7112], ["O", 0.8796, 0.653, 0.8484], ["O", 0.4535, 0.6984, 0.7973], ["O", 0.9705, 0.8404, 0.738], ["O", 0.65, 0.8349, 0.9606], ["Hf", 0.8061, 0.3312, 0.9335], ["O", 0.4193, 0.9151, 0.9133], ["O", 0.498, 0.4957, 0.6334], ["O", 0.9002, 0.897, 0.6856], ["Hf", 0.3752, 0.2498, 0.7191], ["Hf", 0.6127, 0.9656, 0.9315], ["Er", 0.3544, 0.3209, 0.9318], ["Hf", 0.7116, 0.8656, 0.8789], ["O", 0.1501, 0.6408, 0.9104], ["O", 0.1623, 0.8338, 0.9619], ["O", 0.8013, 0.7305, 0.9054], ["O", 0.2996, 0.6267, 0.9619], ["O", 0.8554, 0.1852, 0.635], ["O", 0.4155, 0.9041, 0.6905], ["O", 0.023, 0.1674, 0.6872], ["Hf", 0.4256, 0.5736, 0.7181], ["O", 0.4746, 0.9745, 0.6351], ["O", 0.9871, 0.3114, 0.9139], ["O", 0.5618, 0.7676, 0.9107], ["O", 0.9868, 0.9983, 0.9629], ["O", 0.6745, 0.1626, 0.9102], ["O", 0.4208, 0.4807, 0.8301], ["Hf", 0.0725, 0.2598, 0.8778], ["O", 0.2164, 0.0803, 0.6964], ["O", 0.8266, 0.4892, 0.9072], ["O", 0.8117, 0.6743, 0.9602], ["O", 0.1559, 0.9078, 0.9104], ["Er", 0.6294, 0.6806, 0.8153], ["O", 0.0139, 0.1755, 0.7411], ["Hf", 0.9753, 0.8107, 0.6555], ["O", 0.3748, 0.1533, 0.9106], ["Er", 0.5567, 0.3663, 0.6585], ["O", 0.9852, 0.4862, 0.9581], ["O", 0.4978, 0.1915, 0.6958], ["O", 0.328, 0.1562, 0.9634], ["Er", 0.2925, 0.0342, 0.7833], ["O", 0.4844, 0.9887, 0.7609], ["O", 0.8107, 0.005, 0.9114], ["Hf", 0.163, 0.2567, 0.773], ["Hf", 0.4128, 0.5125, 0.8745], ["O", 0.4941, 0.9979, 0.9619], ["O", 0.3798, 0.1854, 0.6364], ["O", 0.3557, 0.0957, 0.8518], ["Hf", 0.0667, 0.7189, 0.728], ["O", 0.2316, 0.4772, 0.6904], ["O", 0.434, 0.4111, 0.6917], ["O", 0.1241, 0.1593, 0.9102], ["O", 0.8149, 0.8317, 0.7881], ["Er", 0.576, 0.0616, 0.7175], ["Hf", 0.3228, 0.9977, 0.9402], ["Hf", 0.857, 0.0323, 0.6606], ["O", 0.6864, 0.8812, 0.6356], ["Er", 0.6571, 0.1685, 0.8642], ["O", 0.7882, 0.3092, 0.8061], ["Hf", 0.5176, 0.8518, 0.661], ["Hf", 0.2705, 0.5735, 0.8203], ["O", 0.3104, 0.2949, 0.8713], ["Hf", 0.2167, 0.0662, 0.8819], ["O", 0.6192, 0.6558, 0.8625], ["O", 0.6785, 0.3308, 0.961], ["O", 0.6917, 0.5406, 0.7882], ["O", 0.1847, 0.3592, 0.6335], ["O", 0.255, 0.7502, 0.8071]]}, "structure_after_r2scan": {"lattice_angstrom": [[9.567, 5.524, 0.0], [-9.567, 5.524, 0.0], [0.0, 0.0, 47.152]], "sites_fractional": [["Ga", 0.0047, 0.5051, 0.5937], ["Ga", 0.167, 0.839, 0.5951], ["Ga", 0.0002, 0.9991, 0.5948], ["Ga", 0.166, 0.3345, 0.5954], ["Ga", 0.3368, 0.6704, 0.5948], ["Ga", 0.3383, 0.1693, 0.5981], ["Ga", 0.5005, 0.5005, 0.5946], ["Ga", 0.6693, 0.8382, 0.5965], ["Ga", 0.4972, 0.9984, 0.5967], ["Ga", 0.6678, 0.3311, 0.5914], ["Ga", 0.8318, 0.6642, 0.5948], ["Ga", 0.8354, 0.1675, 0.5941], ["N", 0.1712, 0.6732, 0.582], ["N", 0.335, 0.0035, 0.5819], ["N", 0.1696, 0.1671, 0.5831], ["N", 0.3345, 0.5022, 0.5813], ["N", 0.503, 0.8358, 0.5818], ["N", 0.5008, 0.3346, 0.5812], ["N", 0.6666, 0.6698, 0.5825], ["N", 0.8352, 0.0016, 0.5814], ["N", 0.6654, 0.1609, 0.5812], ["N", 0.8352, 0.5011, 0.5804], ["N", 0.9981, 0.8323, 0.5809], ["N", 0.0007, 0.3351, 0.5809], ["Ga", 0.1678, 0.6682, 0.5402], ["Ga", 0.334, 0.0011, 0.5406], ["Ga", 0.1677, 0.1667, 0.5409], ["Ga", 0.3334, 0.5004, 0.5401], ["Ga", 0.5008, 0.8342, 0.5405], ["Ga", 0.4989, 0.333, 0.54], ["Ga", 0.6667, 0.6675, 0.5405], ["Ga", 0.8334, 0.9999, 0.5401], ["Ga", 0.666, 0.1644, 0.5398], ["Ga", 0.834, 0.5009, 0.5394], ["Ga", 0.9998, 0.8332, 0.54], ["Ga", 0.0003, 0.3334, 0.5398], ["N", 0.0, 0.5, 0.5264], ["N", 0.1667, 0.8333, 0.5264], ["N", 0.0, 0.0, 0.5264], ["N", 0.1667, 0.3333, 0.5264], ["N", 0.3333, 0.6667, 0.5264], ["N", 0.3333, 0.1667, 0.5264], ["N", 0.5, 0.5, 0.5264], ["N", 0.6667, 0.8333, 0.5264], ["N", 0.5, 0.0, 0.5264], ["N", 0.6667, 0.3333, 0.5264], ["N", 0.8333, 0.6667, 0.5264], ["N", 0.8333, 0.1667, 0.5264], ["Ga", 0.0, 0.5, 0.4849], ["Ga", 0.1667, 0.8333, 0.4849], ["Ga", 0.0, 0.0, 0.4849], ["Ga", 0.1667, 0.3333, 0.4849], ["Ga", 0.3333, 0.6667, 0.4849], ["Ga", 0.3333, 0.1667, 0.4849], ["Ga", 0.5, 0.5, 0.4849], ["Ga", 0.6667, 0.8333, 0.4849], ["Ga", 0.5, 0.0, 0.4849], ["Ga", 0.6667, 0.3333, 0.4849], ["Ga", 0.8333, 0.6667, 0.4849], ["Ga", 0.8333, 0.1667, 0.4849], ["N", 0.1667, 0.6667, 0.4713], ["N", 0.3333, 1.0, 0.4713], ["N", 0.1667, 0.1667, 0.4713], ["N", 0.3333, 0.5, 0.4713], ["N", 0.5, 0.8333, 0.4713], ["N", 0.5, 0.3333, 0.4713], ["N", 0.6667, 0.6667, 0.4713], ["N", 0.8333, 1.0, 0.4713], ["N", 0.6667, 0.1667, 0.4713], ["N", 0.8333, 0.5, 0.4713], ["N", 0.0, 0.8333, 0.4713], ["N", 1.0, 0.3333, 0.4713], ["Ga", 0.1667, 0.6667, 0.4298], ["Ga", 0.3333, 1.0, 0.4298], ["Ga", 0.1667, 0.1667, 0.4298], ["Ga", 0.3333, 0.5, 0.4298], ["Ga", 0.5, 0.8333, 0.4298], ["Ga", 0.5, 0.3333, 0.4298], ["Ga", 0.6667, 0.6667, 0.4298], ["Ga", 0.8333, 1.0, 0.4298], ["Ga", 0.6667, 0.1667, 0.4298], ["Ga", 0.8333, 0.5, 0.4298], ["Ga", 0.0, 0.8333, 0.4298], ["Ga", 1.0, 0.3333, 0.4298], ["N", 0.0, 0.5, 0.4162], ["N", 0.1667, 0.8333, 0.4162], ["N", 0.0, 0.0, 0.4162], ["N", 0.1667, 0.3333, 0.4162], ["N", 0.3333, 0.6667, 0.4162], ["N", 0.3333, 0.1667, 0.4162], ["N", 0.5, 0.5, 0.4162], ["N", 0.6667, 0.8333, 0.4162], ["N", 0.5, 0.0, 0.4162], ["N", 0.6667, 0.3333, 0.4162], ["N", 0.8333, 0.6667, 0.4162], ["N", 0.8333, 0.1667, 0.4162], ["Ga", 0.0, 0.5, 0.3747], ["Ga", 0.1667, 0.8333, 0.3747], ["Ga", 0.0, 0.0, 0.3747], ["Ga", 0.1667, 0.3333, 0.3747], ["Ga", 0.3333, 0.6667, 0.3747], ["Ga", 0.3333, 0.1667, 0.3747], ["Ga", 0.5, 0.5, 0.3747], ["Ga", 0.6667, 0.8333, 0.3747], ["Ga", 0.5, 0.0, 0.3747], ["Ga", 0.6667, 0.3333, 0.3747], ["Ga", 0.8333, 0.6667, 0.3747], ["Ga", 0.8333, 0.1667, 0.3747], ["N", 0.1667, 0.6667, 0.3611], ["N", 0.3333, 1.0, 0.3611], ["N", 0.1667, 0.1667, 0.3611], ["N", 0.3333, 0.5, 0.3611], ["N", 0.5, 0.8333, 0.3611], ["N", 0.5, 0.3333, 0.3611], ["N", 0.6667, 0.6667, 0.3611], ["N", 0.8333, 1.0, 0.3611], ["N", 0.6667, 0.1667, 0.3611], ["N", 0.8333, 0.5, 0.3611], ["N", 0.0, 0.8333, 0.3611], ["N", 1.0, 0.3333, 0.3611], ["H", 0.3333, 1.0, 0.3395], ["H", 0.1667, 0.1667, 0.3395], ["H", 0.3333, 0.5, 0.3395], ["H", 0.5, 0.8333, 0.3395], ["H", 0.6667, 0.6667, 0.3395], ["H", 0.6667, 0.1667, 0.3395], ["H", 0.8333, 0.5, 0.3395], ["H", 0.0, 0.8333, 0.3395], ["H", 1.0, 0.3333, 0.3395], ["Ga", 0.9981, 0.4995, 0.9984], ["Ga", 0.1647, 0.8308, 0.0008], ["Ga", 0.999, 0.9975, 0.0009], ["Ga", 0.1655, 0.3308, 0.9997], ["Ga", 0.331, 0.6632, 0.9999], ["Ga", 0.3321, 0.1656, 0.0025], ["Ga", 0.4997, 0.5003, 0.0005], ["Ga", 0.6656, 0.8351, 1.0], ["Ga", 0.4997, 0.9996, 0.0017], ["Ga", 0.6663, 0.3333, 0.999], ["Ga", 0.8312, 0.6674, 0.999], ["Ga", 0.8284, 0.1641, 0.9992], ["N", 0.1635, 0.6632, 0.0134], ["N", 0.332, 0.9974, 0.0144], ["N", 0.1647, 0.166, 0.0143], ["N", 0.3312, 0.496, 0.0137], ["N", 0.4974, 0.8307, 0.0136], ["N", 0.5017, 0.3343, 0.0137], ["N", 0.6661, 0.6685, 0.0134], ["N", 0.8317, 0.0008, 0.0136], ["N", 0.6666, 0.1672, 0.0137], ["N", 0.8337, 0.5017, 0.0126], ["N", 0.998, 0.831, 0.0138], ["N", 0.9972, 0.3317, 0.0121], ["Ga", 0.166, 0.6658, 0.0548], ["Ga", 0.3331, 0.9993, 0.0555], ["Ga", 0.1662, 0.1669, 0.0553], ["Ga", 0.333, 0.4992, 0.055], ["Ga", 0.4996, 0.8326, 0.055], ["Ga", 0.5011, 0.334, 0.055], ["Ga", 0.667, 0.6672, 0.0548], ["Ga", 0.8329, 0.0004, 0.0549], ["Ga", 0.6672, 0.1673, 0.055], ["Ga", 0.8338, 0.5006, 0.0543], ["Ga", 0.9994, 0.8327, 0.055], ["Ga", 0.9996, 0.3333, 0.0543], ["N", 0.0, 0.5, 0.0687], ["N", 0.1667, 0.8333, 0.0687], ["N", 0.0, 0.0, 0.0687], ["N", 0.1667, 0.3333, 0.0687], ["N", 0.3333, 0.6667, 0.0687], ["N", 0.3333, 0.1667, 0.0687], ["N", 0.5, 0.5, 0.0687], ["N", 0.6667, 0.8333, 0.0687], ["N", 0.5, 0.0, 0.0687], ["N", 0.6667, 0.3333, 0.0687], ["N", 0.8333, 0.6667, 0.0687], ["N", 0.8333, 0.1667, 0.0687], ["Ga", 0.0, 0.5, 0.1102], ["Ga", 0.1667, 0.8333, 0.1102], ["Ga", 0.0, 0.0, 0.1102], ["Ga", 0.1667, 0.3333, 0.1102], ["Ga", 0.3333, 0.6667, 0.1102], ["Ga", 0.3333, 0.1667, 0.1102], ["Ga", 0.5, 0.5, 0.1102], ["Ga", 0.6667, 0.8333, 0.1102], ["Ga", 0.5, 0.0, 0.1102], ["Ga", 0.6667, 0.3333, 0.1102], ["Ga", 0.8333, 0.6667, 0.1102], ["Ga", 0.8333, 0.1667, 0.1102], ["N", 0.1667, 0.6667, 0.1237], ["N", 0.3333, 1.0, 0.1237], ["N", 0.1667, 0.1667, 0.1237], ["N", 0.3333, 0.5, 0.1237], ["N", 0.5, 0.8333, 0.1237], ["N", 0.5, 0.3333, 0.1237], ["N", 0.6667, 0.6667, 0.1237], ["N", 0.8333, 1.0, 0.1237], ["N", 0.6667, 0.1667, 0.1237], ["N", 0.8333, 0.5, 0.1237], ["N", 0.0, 0.8333, 0.1237], ["N", 1.0, 0.3333, 0.1237], ["Ga", 0.1667, 0.6667, 0.1652], ["Ga", 0.3333, 1.0, 0.1652], ["Ga", 0.1667, 0.1667, 0.1652], ["Ga", 0.3333, 0.5, 0.1652], ["Ga", 0.5, 0.8333, 0.1652], ["Ga", 0.5, 0.3333, 0.1652], ["Ga", 0.6667, 0.6667, 0.1652], ["Ga", 0.8333, 1.0, 0.1652], ["Ga", 0.6667, 0.1667, 0.1652], ["Ga", 0.8333, 0.5, 0.1652], ["Ga", 0.0, 0.8333, 0.1652], ["Ga", 1.0, 0.3333, 0.1652], ["N", 0.0, 0.5, 0.1788], ["N", 0.1667, 0.8333, 0.1788], ["N", 0.0, 0.0, 0.1788], ["N", 0.1667, 0.3333, 0.1788], ["N", 0.3333, 0.6667, 0.1788], ["N", 0.3333, 0.1667, 0.1788], ["N", 0.5, 0.5, 0.1788], ["N", 0.6667, 0.8333, 0.1788], ["N", 0.5, 0.0, 0.1788], ["N", 0.6667, 0.3333, 0.1788], ["N", 0.8333, 0.6667, 0.1788], ["N", 0.8333, 0.1667, 0.1788], ["Ga", 0.0, 0.5, 0.2203], ["Ga", 0.1667, 0.8333, 0.2203], ["Ga", 0.0, 0.0, 0.2203], ["Ga", 0.1667, 0.3333, 0.2203], ["Ga", 0.3333, 0.6667, 0.2203], ["Ga", 0.3333, 0.1667, 0.2203], ["Ga", 0.5, 0.5, 0.2203], ["Ga", 0.6667, 0.8333, 0.2203], ["Ga", 0.5, 0.0, 0.2203], ["Ga", 0.6667, 0.3333, 0.2203], ["Ga", 0.8333, 0.6667, 0.2203], ["Ga", 0.8333, 0.1667, 0.2203], ["N", 0.1667, 0.6667, 0.2339], ["N", 0.3333, 1.0, 0.2339], ["N", 0.1667, 0.1667, 0.2339], ["N", 0.3333, 0.5, 0.2339], ["N", 0.5, 0.8333, 0.2339], ["N", 0.5, 0.3333, 0.2339], ["N", 0.6667, 0.6667, 0.2339], ["N", 0.8333, 1.0, 0.2339], ["N", 0.6667, 0.1667, 0.2339], ["N", 0.8333, 0.5, 0.2339], ["N", 0.0, 0.8333, 0.2339], ["N", 1.0, 0.3333, 0.2339], ["H", 0.3333, 1.0, 0.2555], ["H", 0.1667, 0.1667, 0.2555], ["H", 0.3333, 0.5, 0.2555], ["H", 0.5, 0.8333, 0.2555], ["H", 0.6667, 0.6667, 0.2555], ["H", 0.6667, 0.1667, 0.2555], ["H", 0.8333, 0.5, 0.2555], ["H", 0.0, 0.8333, 0.2555], ["H", 1.0, 0.3333, 0.2555], ["O", 0.4727, 0.2022, 0.7526], ["O", 0.6792, 0.3165, 0.63], ["O", 0.1015, 0.8935, 0.8102], ["O", 0.5576, 0.4989, 0.907], ["O", 0.8322, 0.6595, 0.6338], ["Hf", 0.0854, 0.7212, 0.8304], ["O", 0.1631, 0.4131, 0.7913], ["O", 0.2988, 0.4674, 0.9098], ["O", 0.8848, 0.2998, 0.6901], ["Hf", 0.969, 0.3164, 0.8167], ["Hf", 0.986, 0.1378, 0.9386], ["Hf", 0.4365, 0.2822, 0.8345], ["O", 0.8622, 0.2091, 0.8531], ["O", 0.342, 0.6465, 0.7389], ["Hf", 0.7891, 0.6891, 0.7569], ["O", 0.1452, 0.3698, 0.8486], ["Hf", 0.6576, 0.3188, 0.7778], ["Er", 0.319, 0.9981, 0.6644], ["Hf", 0.9655, 0.9666, 0.8187], ["O", 0.9701, 0.9746, 0.6338], ["O", 0.7811, 0.8844, 0.8381], ["Hf", 0.1743, 0.5062, 0.9353], ["O", 0.5087, 0.5077, 0.9612], ["O", 0.0543, 0.062, 0.8577], ["O", 0.3355, 0.3771, 0.7451], ["O", 0.9964, 0.1431, 0.8007], ["O", 0.8762, 0.5775, 0.7419], ["Hf", 0.749, 0.5589, 0.8781], ["O", 0.058, 0.5233, 0.8276], ["Hf", 0.8341, 0.4212, 0.7147], ["O", 0.5797, 0.9344, 0.8687], ["O", 0.0469, 0.5173, 0.7198], ["O", 0.7208, 0.2664, 0.7398], ["O", 0.479, 0.6679, 0.6823], ["O", 0.7652, 0.4464, 0.6787], ["Hf", 0.0394, 0.027, 0.7162], ["O", 0.5222, 0.1974, 0.8068], ["O", 0.8177, 0.1538, 0.958], ["O", 0.2266, 0.8302, 0.7548], ["O", 0.1544, 0.3179, 0.9593], ["O", 0.0904, 0.7914, 0.6883], ["O", 0.2804, 0.1984, 0.8032], ["Hf", 0.3379, 0.78, 0.8849], ["O", 0.629, 0.6692, 0.7372], ["Hf", 0.3373, 0.5027, 0.6536], ["Er", 0.9991, 0.7205, 0.9295], ["Hf", 0.3779, 0.7753, 0.7694], ["O", 0.1978, 0.0954, 0.7505], ["O", 0.1521, 0.8659, 0.6335], ["O", 0.0027, 0.5044, 0.6326], ["O", 0.2177, 0.8161, 0.8606], ["O", 0.3594, 0.6405, 0.8607], ["Hf", 0.6559, 0.6713, 0.9375], ["O", 0.36, 0.674, 0.6344], ["O", 0.6286, 0.3755, 0.8566], ["O", 0.6822, 0.9937, 0.6856], ["Hf", 0.8488, 0.3539, 0.6505], ["Hf", 0.0631, 0.3342, 0.7095], ["O", 0.8994, 0.663, 0.8492], ["O", 0.459, 0.6877, 0.798], ["O", 0.9725, 0.8364, 0.7371], ["O", 0.661, 0.8402, 0.9603], ["Hf", 0.8177, 0.3396, 0.9329], ["O", 0.4328, 0.9295, 0.9137], ["O", 0.489, 0.4852, 0.6343], ["O", 0.8978, 0.8932, 0.6854], ["Hf", 0.3754, 0.2338, 0.7206], ["Hf", 0.6229, 0.9749, 0.9323], ["Er", 0.3648, 0.3276, 0.9333], ["Hf", 0.7147, 0.8638, 0.8785], ["O", 0.1787, 0.6559, 0.9101], ["O", 0.1665, 0.8355, 0.9617], ["O", 0.8093, 0.7391, 0.905], ["O", 0.3081, 0.6321, 0.9622], ["O", 0.8493, 0.1793, 0.6345], ["O", 0.4064, 0.8962, 0.6909], ["O", 0.0075, 0.1569, 0.6875], ["Hf", 0.4409, 0.5625, 0.7194], ["O", 0.4678, 0.9686, 0.6355], ["O", 0.9954, 0.3193, 0.913], ["O", 0.5701, 0.7738, 0.911], ["O", 0.9932, 0.0029, 0.9624], ["O", 0.6827, 0.1681, 0.9098], ["O", 0.4304, 0.473, 0.83], ["Hf", 0.0318, 0.2301, 0.8761], ["O", 0.2154, 0.0878, 0.6959], ["O", 0.8457, 0.5036, 0.908], ["O", 0.8226, 0.6784, 0.9596], ["O", 0.1601, 0.9162, 0.9103], ["Er", 0.6296, 0.6705, 0.8157], ["O", 0.0382, 0.1975, 0.7404], ["Hf", 0.9743, 0.811, 0.6552], ["O", 0.3824, 0.1606, 0.9122], ["Er", 0.5485, 0.3539, 0.6592], ["O", 0.9952, 0.4896, 0.9577], ["O", 0.4908, 0.1785, 0.6932], ["O", 0.3321, 0.1589, 0.9639], ["Er", 0.3123, 0.0373, 0.7809], ["O", 0.5089, 0.9666, 0.7594], ["O", 0.828, 0.0206, 0.9074], ["Hf", 0.1832, 0.255, 0.774], ["Hf", 0.4236, 0.5037, 0.8757], ["O", 0.5013, 0.0022, 0.9623], ["O", 0.3733, 0.179, 0.6366], ["O", 0.3892, 0.1022, 0.856], ["Hf", 0.079, 0.7251, 0.727], ["O", 0.2455, 0.4391, 0.6928], ["O", 0.4721, 0.412, 0.6973], ["O", 0.1313, 0.1695, 0.9085], ["O", 0.824, 0.808, 0.7903], ["Er", 0.5697, 0.0568, 0.7173], ["Hf", 0.328, 0.0012, 0.9404], ["Hf", 0.8481, 0.0241, 0.6607], ["O", 0.6777, 0.8739, 0.6358], ["Er", 0.6223, 0.148, 0.8661], ["O", 0.8167, 0.3154, 0.7963], ["Hf", 0.5095, 0.8451, 0.662], ["Hf", 0.2744, 0.5618, 0.8212], ["O", 0.3341, 0.2947, 0.8709], ["Hf", 0.2298, 0.0771, 0.8825], ["O", 0.6282, 0.6522, 0.8624], ["O", 0.6887, 0.3345, 0.9607], ["O", 0.6768, 0.5114, 0.7841], ["O", 0.1786, 0.3589, 0.6335], ["O", 0.2566, 0.733, 0.8056]]}, "definitions": "The barrier for holes is the channel's valence edge less the insulator's, and that for electrons is the insulator's conduction edge less the channel's. By our own rule, the glass's valence edge passes over one filled level for every 20 anions, which in oxides usually puts it 0.2 to 0.7 eV under the highest, and with nitrogen can put it further. Its conduction edge passes over up to as many empty levels that are spread over fewer than ten atoms.", "run_times": ["r²SCAN and HSE06 on the channel's crystal in our DFT code (4 atoms): 11 s on 16 vCPUs (Intel Xeon).", "melt, quench and vibrations of the glass with PET-MAD, 6 runs (87 atoms): 873 to 2,507 s each on 4 vCPUs (AMD EPYC, Intel Xeon).", "r²SCAN relaxation of the glass in our DFT code, 6 runs (87 atoms): 126 to 917 s each on 16 vCPUs (AMD EPYC, Intel Xeon).", "levels of the glass in our DFT code, once with HSE06 and twice with dielectric-dependent PBE0, 6 runs (87 atoms): 383 to 683 s each on 16 vCPUs (Intel Xeon).", "melt and quench of the insulator on the channel with PET-MAD, 10 runs (293 atoms): 620 to 1,708 s each on 16 vCPUs (AMD EPYC, Intel Xeon).", "r²SCAN relaxation of the stack in our DFT code, 10 runs (383 atoms): 606 to 1,293 s each on 16 vCPUs (Intel Xeon)."]}